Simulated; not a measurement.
{"material": "amorphous Si₉₅Ba₅ oxynitride with 19% N", "nominal_atomic_percent": {"Ba": 1.8, "N": 12.17, "O": 51.87, "Si": 34.16}, "how_its_cells_were_made": "The learned potential PET-MAD-S 1.6 cooled 6 melts of about 99 atoms (starting temperature 4000 to 4500 K) at 89 to 99 K/ps, with its pressure corrected to DFT's, to 45% of their starting temperature, and then to 300 K in a few ps. VASP, in r²SCAN+rVV10 without spin, then relaxed each glass's atoms and volume at 0 K. Springs kept the hot anions from pairing. So fast a quench leaves more disorder than a real glass has, and the composition may really crystallise or unmix.", "cell": "Number 6 of 6. One cell's values scatter about the glass's.", "atoms_in_the_cell": {"Ba": 2, "N": 12, "O": 52, "Si": 34}, "structure": {"method": "A learned potential's quench, last relaxed in r²SCAN+rVV10 by our DFT code.", "cubic_cell_side_angstrom": 11.1, "positions_angstrom": {"Ba": [[10.37, 7.55, 2.5], [7.69, 9.23, 5.56]], "N": [[0.26, 3.33, 3.82], [3.91, 8.19, 5.13], [4.21, 6.4, 2.85], [4.57, 7.74, 8.03], [7.27, 3.22, 2.61], [4.99, 1.72, 3.16], [7.05, 0.37, 2.93], [10.3, 3.94, 9.13], [7.13, 4.0, 5.49], [2.98, 3.79, 3.14], [9.94, 7.62, 5.96], [3.08, 9.6, 6.93]], "O": [[6.53, 8.86, 9.55], [10.44, 4.24, 0.97], [1.49, 9.0, 9.13], [9.9, 2.1, 2.24], [4.32, 10.1, 9.45], [7.76, 6.39, 6.93], [0.48, 9.14, 4.55], [4.27, 3.2, 1.03], [3.83, 1.42, 10.32], [9.22, 2.19, 10.84], [0.98, 10.56, 2.49], [8.24, 4.72, 10.72], [10.13, 6.54, 8.45], [2.69, 7.76, 10.99], [2.06, 3.99, 5.64], [1.59, 5.72, 3.45], [6.21, 1.65, 0.55], [3.63, 5.71, 9.59], [5.37, 7.93, 0.68], [6.81, 1.23, 5.42], [9.73, 4.8, 6.63], [6.41, 5.69, 1.34], [2.55, 10.78, 4.56], [9.19, 10.99, 1.18], [0.37, 1.01, 0.43], [7.91, 7.38, 0.13], [6.2, 6.12, 9.81], [0.27, 8.73, 0.51], [9.03, 2.47, 4.72], [8.39, 2.58, 7.46], [2.08, 0.31, 8.67], [0.34, 9.87, 7.0], [3.44, 3.6, 7.78], [6.05, 9.96, 7.25], [10.85, 2.5, 6.57], [1.2, 5.02, 7.8], [5.6, 5.05, 7.67], [2.62, 5.39, 0.93], [8.64, 9.24, 3.09], [6.12, 7.78, 3.27], [5.36, 3.37, 9.71], [5.8, 2.46, 7.31], [1.56, 7.59, 6.55], [5.06, 10.55, 4.8], [7.09, 9.8, 0.89], [2.6, 1.38, 1.87], [3.38, 6.02, 6.69], [0.06, 0.72, 4.67], [9.21, 4.68, 3.34], [5.73, 6.28, 5.3], [2.33, 10.46, 0.07], [0.97, 5.93, 10.17]], "Si": [[4.97, 2.4, 10.94], [4.89, 7.18, 4.24], [9.91, 1.26, 0.87], [0.11, 5.41, 8.9], [10.62, 2.23, 4.96], [1.55, 0.34, 1.28], [1.0, 10.62, 4.12], [7.23, 5.9, 11.04], [7.14, 2.5, 6.38], [1.66, 4.17, 4.12], [9.44, 6.39, 6.95], [3.7, 2.47, 2.4], [3.21, 0.06, 9.81], [3.68, 9.88, 5.36], [3.26, 7.74, 6.72], [6.5, 1.87, 2.17], [6.74, 8.56, 11.09], [8.02, 10.33, 2.12], [1.72, 10.01, 7.86], [8.03, 3.64, 3.97], [1.53, 8.87, 10.73], [5.55, 6.94, 1.93], [10.23, 3.66, 2.52], [2.52, 4.71, 6.99], [9.56, 3.77, 10.68], [5.88, 0.67, 4.16], [6.63, 5.41, 6.28], [9.82, 3.4, 7.49], [4.99, 3.51, 8.15], [4.95, 6.32, 8.82], [2.94, 5.38, 2.5], [0.27, 8.47, 6.07], [5.35, 9.25, 8.46], [2.5, 6.19, 10.66]]}}, "density": {"method": "The volume that VASP's r²SCAN+rVV10 gave after the learned potential's quench.", "known_error": "It was 4% from the measured density (root mean square) in 45 oxide glasses and dense films.", "g_per_cm3": 2.71}, "thermal_conductivity": {"method": "Calculated by the harmonic theory of Allen and Feldman, in r²SCAN+rVV10 without spin, by our plane-wave PAW DFT code. That relaxed the cell's atoms again at its volume, to 0.003 eV/Å, and found its force constants by perturbation theory, at 500 eV and Γ. They were interpolated to 4×4×4 wavevectors, with the long-ranged forces of the Born charges. A mode's diffusivity sums its couplings to the others by the heat flux, and we gave that sum's delta function a Gaussian's standard deviation of 1.5 meV, which is four spacings of the lower half of the modes. The modes have Bose–Einstein statistics, and the structure is frozen at every temperature. Anharmonicity, the long free paths of sound waves, any electrons' heat and a film's interfaces are left out.", "known_error": "It usually reads low, and it failed its check on films. For about 55 bulk oxide glasses at room temperature, it gave a median 0.8 of the measured value, and 0.65 to 1.1 for eight in ten. About a quarter of those were measured as diffusivities, which we multiplied by our own heat capacities. For 19 oxide and nitride films the median was 0.8 too, but that range was 0.5 to 1.6, and it predicted the changes between one laboratory's films no better than assuming none. In–Zn and In–Ga–Zn oxides read 0.45 to 0.75, and no oxide of Hf or Zr could be checked. Other temperatures are nearly unchecked, and the cold values can be much lower still, as Si₃N₄'s was at 100 K.", "at_300_k_w_per_m_k": 0.932, "along_x_y_and_z_at_300_k_w_per_m_k": [0.946, 0.776, 1.08], "by_temperature_w_per_m_k": {"100 K": 0.421, "150 K": 0.613, "200 K": 0.752, "250 K": 0.854, "300 K": 0.932, "400 K": 1.04, "500 K": 1.11, "600 K": 1.15}}, "dielectric_response": {"method": "Perturbation theory in r²SCAN+rVV10 by our DFT code, on a shifted 2×2×2 mesh, with the ions' part from the harmonic modes at Γ. One soft mode can dominate that part in a cell.", "known_error": "These weren't themselves checked against measurements. In 356 oxide cells both constants were a median 2% above those of a method in VASP, whose static constant erred by about 25% against measured oxides. That one was 1.6 to 1.8 times too high for five of nine films with much La or Zr, and only 0.4 to 0.6 of the four highest measured constants, those of Nb₂O₅, SrTa₂O₆, LaLuO₃ and a bismuth borate.", "electronic_dielectric_constant": 2.57, "static_dielectric_constant": 5.91, "mean_born_charges_e": {"Ba": 2.66, "N": -2.05, "O": -1.74, "Si": 3.22}}, "run_times": ["r²SCAN+rVV10 relaxation, perturbation theory with a field and Allen–Feldman sums in our DFT code (100 atoms): 478 s on 16 vCPUs (AMD EPYC)."]}